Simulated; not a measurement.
{"formula": "CsRbCa2As2", "space_group": "P4mm", "property": "refractive index and optical absorption", "method": {"name": "r²SCAN+rVV10 by independent particles, moved to HSE06's gap, without excitons, local fields, phonons or spin–orbit coupling", "program": "dft", "known_error": "In our tests on 54 crystals with direct gaps over 1.2 eV, it missed the refractive index measured below the gap by 3% on average, while Abbe numbers were about a quarter too high, and absorption near the edge was often only half the measured."}, "notes": ["The onsets share the error of HSE06's gap. In our tests on 150 semiconductors to which it gave 1 to 4 eV, HSE06 missed the measured gap by 0.3 eV on average, and was up to about 1 eV too narrow in ionic ones.", "The remaining notes are on the crystal's structure and ground state.", "The gap in r²SCAN+rVV10 is typically 20 to 30% too narrow, by our tests."], "values": {"refractive_index_at_long_wavelengths": 2.38, "electronic_permittivity": 5.67, "refractive_index_at_589_nm": 2.71, "refractive_index_at_589_nm_by_polarisation": {"across c": 2.7, "along c": 2.72}, "birefringence_at_long_wavelengths": 0.0, "birefringence_at_589_nm": 0.011, "abbe_number": null, "onset_of_direct_absorption_at_1_per_μm_eV": 2.48, "onset_above_band_gap_eV": 0.43, "onset_of_direct_absorption_at_10_per_μm_eV": 2.78, "direct_absorption_at_589_nm_per_μm": 0, "efficiency_of_an_ideal_solar_cell_0.5_μm_thick_by_direct_absorption_percent": 10.5}, "structure": {"cell": {"a": 5.133, "c": 8.06}, "sites": [["Cs", "1a", 0, 0, 0], ["Rb", "1b", 0.5, 0.5, 0.2537], ["Ca", "2c", 0.5, 0, 0.6255], ["As", "1a", 0, 0, 0.4443], ["As", "1b", 0.5, 0.5, 0.8082]], "relaxed_in": "r²SCAN+rVV10", "starting_structure": "a calculated one from the Open Quantum Materials Database"}, "ground_state": {"method": "r²SCAN+rVV10", "program": "dft", "energy_above_hull_meV_per_atom": 4, "magnetic_order": "none"}, "notes_on_the_results": {"notes": ["Every transition is moved up by 0.29 eV, which makes the least direct gap 2.34 eV, as in HSE06. The band gap in HSE06 is 2.05 eV, and without phonons nothing is absorbed between the two.", "The transition across r²SCAN+rVV10's least direct gap, at Γ, is weak: its Kane energy 2|p|²/m is 0.31 eV, as a mean over polarisations (0.47 across c and 0.00 along c). That is summed over the 2 transitions within about 0.03 eV of the lowest. The first transition at that point whose mean Kane energy is 1 eV or more lies 0.11 eV higher.", "Some polarisation reaches 1 per μm at 2.46 eV, and at 2.61 eV all of them do, a spread of 0.15 eV. By axis, it is first reached at 2.46 eV across c and 2.61 eV along c.", "Up to 9 eV, the mean ε₂, smoothed by 0.1 eV, has peaks of 9.4 at 3.6 eV, 9.8 at 4.7 eV and 2.6 at 7.0 eV.", "The mean index rises by 0.4447 from 656 to 486 nm, for an Abbe number of 3.8, which doesn't count, since the crystal absorbs at or near those wavelengths.", "Sunlight (AM1.5G) offers 13.6 mA/cm² above the band gap of 2.05 eV, of which a film 500 nm thick on a mirror, with no reflection at its front, absorbs 6.6 by direct transitions. With only the radiative loss of a perfect absorber with that gap, a film's efficiency would be 10.5%."]}, "run_times": {"this_property": ["HSE06 single point with band energies (6 atoms, 75 k-points, bands at 5 k-points): 11 s on 16 vCPUs (AMD EPYC).", "r²SCAN+rVV10 single point with independent-particle optics (6 atoms, 72 k-points, 81 bands, k·p interpolation between the k-points): 23 s on 4 vCPUs (AMD EPYC).", "r²SCAN+rVV10 single point with independent-particle optics (6 atoms, 72 k-points, 1 k-point for the optics, 23 empty bands): 15 s on 4 vCPUs (AMD EPYC).", "Together these used 5.5 vCPU-minutes."]}}